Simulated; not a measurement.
{"formula": "BiPtTe", "space_group": "P2_13", "property": "surface energy and work function", "of": {"face": "(2 1 0)", "termination": "half a plane of Pt, with BiTe at 1.13 Å beneath it as cut"}, "method": {"name": "r²SCAN+rVV10 on a slab", "program": "dft", "known_error": "In our r²SCAN tests, work functions were 0.2 eV too low on average and up to 0.7 (37 faces of 16 crystals), and five elements' mean surface energies within 21% of measurement; compounds' are untested."}, "notes": ["The surface stress is rough: in our test on one face of a metal, it went from 0.8 to 1.9 N/m with the mesh and the thickness.", "The cut leaves half of one plane on each side, and a face that ends in a whole plane can have very different values.", "The cut breaks 5.0 Bi–Pt (2.79 Å), 5.0 Pt–Te (2.74 Å) and 2.0 Bi–Te (2.99 Å) bonds per nm², besides 12.0 Bi–Te (3.69 to 3.74 Å) contacts, for the two new faces together.", "The slab is bare and stoichiometric. A learned potential (PET-OMat) chose its cut and starting positions, from which r²SCAN+rVV10 relaxed it. A reconstruction may have been missed, and no other thickness was tried.", "The values leave out spin–orbit coupling."], "caution": "Some of these results are doubtful; see the notes after them.", "structure": {"cell": {"a": 6.69}, "sites": [["Bi", "4a", 0.3688, 0.3688, 0.3688], ["Pt", "4a", 0.0043, 0.0043, 0.0043], ["Te", "4a", 0.6268, 0.6268, 0.6268]], "relaxed_in": "r²SCAN+rVV10", "starting_structure": "a calculated one from the Materials Project", "slab": {"atoms": 96, "thickness_A": 12.0, "surface_cell": {"a": 6.69, "b": 29.92, "gamma": 90.0}}}, "values": {"surface_energy_J_per_m2": 0.72, "work_function_eV": 4.49, "tensile_surface_stress_averaged_over_directions_N_per_m": 1.0, "outer_atoms_move_out_from_slab_middle_A": {"Pt": {"least": -1.62, "greatest": -1.28}}}, "ground_state": {"method": "r²SCAN+rVV10", "program": "dft", "energy_above_hull_meV_per_atom": 0, "magnetic_order": "none"}, "notes_on_the_results": {"notes": ["Relaxing forms new Pt–Te bonds of 2.62 Å in place of severed ones.", "It moves Pt atoms by up to 1.9 Å, so the values are of a face that has rearranged, and may no longer end as it was cut.", "Another cut of this face gives 0.67 J/m².", "The remaining notes are on the crystal's structure and ground state.", "An estimate puts this formula's other structure higher. It rests on a stored DFT result in the DFT code's r²SCAN, shifted by a fit to the scale of the DFT code's r²SCAN+rVV10. Only the shift depends on a structure that a learned potential relaxed."]}, "run_times": {"this_property": ["The learned potential PET-OMat, first guess at the structure, which DFT may not use (12 atoms): 12 s on 4 vCPUs (AMD EPYC).", "The learned potential PET-OMat, screening and relaxations of candidate slabs, 3 runs (at most 112 atoms): from 74 s (1 face) to 3.6 min (7 faces) on 16 vCPUs (AMD EPYC), summing to 6.2 min.", "r²SCAN+rVV10 relaxation in a fixed cell, 5 runs (cell with vacuum): from 62 s (24 atoms, 36 k-points, 5 steps) to 17 min (96 atoms, 12 k-points, 17 steps) on 16 vCPUs (AMD EPYC), summing to 24 min.", "r²SCAN+rVV10 single point, 9 runs: from 32 s (12 atoms, 810 k-points) to 6.6 min (96 atoms, 18 k-points, cell with vacuum) on 16 vCPUs (AMD EPYC), summing to 18 min.", "Together these used 13 vCPU-hours.", "These runs were for 5 cuts of its faces together."]}}